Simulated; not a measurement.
{"formula": "IrNb3S8", "space_group": "C2/m", "property": "plasma frequency and Fermi velocity", "method": {"name": "r²SCAN+rVV10", "program": "The DFT code and BoltzTraP2 26.3.1", "known_error": "In our tests on 28 metals, its plasma frequencies missed the measured ones by 13% in the median and were mostly too high, most of all in the magnets Fe and FeSn, at 1.7 and 2.6 times the measured."}, "notes": ["BoltzTraP2 interpolated the bands from 282 irreducible k-points. The sums over the Fermi surface are at 300 K, without spin–orbit coupling. The plasma frequency is Drude's, unscreened. All electrons are taken to have one mean free path λ, which isn't calculated. Correlations that make electrons heavier are left out."], "caution": "The crystal's structure or ground state is in some doubt; see the notes after the results.", "structure": {"cell": {"a": 11.604, "b": 6.709, "c": 8.301, "beta": 134.42}, "sites": [["Ir", "2a", 0, 0, 0], ["Nb", "2b", 0, 0.5, 0], ["Nb", "4e", 0.25, 0.25, 0], ["S", "4i", 0.0346, 0, 0.7442], ["S", "4i", 0.4613, 0, 0.2563], ["S", "8j", 0.2087, 0.244, 0.2545]], "relaxed_in": "r²SCAN+rVV10", "starting_structure": "a calculated one from the Materials Project"}, "values": {"plasma_frequency_eV": 2.55, "rms_fermi_velocity_1e5_m_per_s": 4.22, "resistivity_times_mean_free_path_1e-16_ohm_m2": 32.3, "lowest_plasma_frequency_eV": 1.09, "highest_plasma_frequency_eV": 3.06, "resistivity_times_mean_free_path_along_best_axis_1e-16_ohm_m2": 22.2, "resistivity_times_mean_free_path_along_worst_axis_1e-16_ohm_m2": 170}, "ground_state": {"method": "r²SCAN+rVV10", "program": "dft", "energy_above_hull_meV_per_atom": 101, "magnetic_order": "none"}, "notes_on_the_results": {"notes": ["The plasma frequency is 3.06 eV along b, 2.99 along a and 1.09 normal to the ab plane, with a root mean square of 2.55. On their own k-mesh, these sums have 0.27 states per eV and atom at the Fermi level.", "The resistivity times λ is 22.2 × 10⁻¹⁶ Ω m² along b, 24.0 along a and 170 normal to the ab plane, with a harmonic mean of 32.3.", "The remaining notes are on the crystal's structure and ground state.", "Another structure of this formula, one built by analogy in space group Cc, lies 47 meV per atom below the crystal."]}, "run_times": {"this_property": ["r²SCAN+rVV10 single point with band energies, 3 runs (12 atoms, 192 k-points): from 11 s (bands at 320 k-points) to 21 s (bands at 282 k-points) on 16 vCPUs, summing to 47 s.", "BoltzTraP2, band interpolation and Boltzmann transport, 2 runs (12 atoms, 4 bands): 2 s (100 irreducible k-points) and 2 s (282 irreducible k-points) on 4 vCPUs (Intel Xeon).", "Together these used 13 vCPU-minutes."]}}